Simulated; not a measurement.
{"property": "core-level binding energies and their shifts (XPS)", "surface": "Si(100)-(2×1), with one OH and one H on each dimer, and every OH on the same side of the row", "species": "GaMe3 (trimethylgallium), adsorbed whole. Its Ga is bonded to 1 O of the surface.", "structure_from": "r²SCAN+rVV10 in our DFT code relaxed it, after a search with a learned potential. It's the lowest structure found in which the adsorbate stays whole, and its reactions, which may lead lower, weren't searched for. In that functional it lies at -0.90 eV from the clean slab and the free adsorbate.", "series": ["Core levels after adsorption of compounds of Ga on Si(100)-(2×1), with one OH and one H on each dimer, and every OH on the same side of the row, changing the ligands", "Core levels after adsorption of the compounds MMe3 on Si(100)-(2×1), with one OH and one H on each dimer, and every OH on the same side of the row, changing the central atom M", "Core levels after adsorption of GaMe3 on the hydroxylated (100) faces of Si and Ge, changing the share of Ge", "Core levels after adsorption of GaMe3 on Si(100), changing how the surface is ended"], "slab": "The slab was cut from the bulk crystal, with 7 atomic layers and an H-capped back. The lowest 2 layers and their H are held. The best arrangements from annealing with the learned potential PET-MAD-S were at most 0.01 eV lower in DFT. Here its cell has 56 Si, 33 H, 4 O, Ga and 3 C in all, on 1.18 nm², which makes 0.85 of the added species per nm². The clean face is metastable, as a rearranged form of a slab of 84 atoms lies about 0.8 eV lower in r²SCAN+rVV10.", "definition": "A binding energy is the energy that takes one electron out of that atom's core shell, with the other electrons relaxed and the nuclei held, as in the main line of an X-ray photoelectron spectrum (XPS). It counts from the clean face's vacuum level, with the substrate's own lines held where they are on the clean face, as spectra are aligned in practice. A measured spectrum counts from the sample's Fermi level, and so lies several eV lower, so it's the distances between the lines here, the substrate's included, that compare with one. A shift is this line less the other, so that a positive one is a higher binding energy. Its initial-state part is the change in the depth of the shell's Kohn–Sham level without a hole, and its final-state part is the rest, which is negative where the hole is better screened. Satellites, multiplets and vibrations are left out.", "method": "Plane-wave PAW DFT in VASP 6.6.1, in r²SCAN, HSE06 and PBEsol, all on that one structure, with a cutoff of 450 eV, real-space projectors, Gaussian smearing of 0.05 eV, a shifted 2×2 mesh, and the Coulomb kernel cut off across the vacuum. The PAW files are Si_GW, H, O, Ga_d and C. Each energy is the difference of two self-consistent total energies, with and without the hole (ΔSCF). The hole is spherical and has no spin, and the rest of the core is frozen. The runs have no spin. The electron leaves the slab. Our own classical correction turns the thin slab, with a hole in every cell, into a thick solid with one hole. It treats the hole as a charge in a layered dielectric (after Komsa and Pasquarello, Phys. Rev. Lett. 110, 095505, 2013), whose permittivity is the slab's own answer to a field in r²SCAN. With a hole the bands' fillings are held, with few or no empty bands, so VASP's warnings of too few bands and of their order are expected. The energy is minimised until a step gains under 3 meV, or for at most 16 steps (twice, if those still gain over 30), in PBEsol from the ground state's orbitals, and then in each other functional from the last one's. That aims at the state which grows out of the ground state, though where the hole pulls an empty level down, electrons can drift into it. HSE06 took one point of that mesh, plus r²SCAN's change from there to the whole mesh. Charges are Bader's, from critic2, and count the hole's own. They're only a rough guide to a shift, since a hole makes its atom's basin swell, and the border between two atoms of one element moves easily. So a species' gain of Bader electrons overstates what the hole draws from the slab, most of all where its atom is bonded to the surface. A bond here is a distance within about 0.4 Å of the sum of two covalent radii.", "scale": "The calculation gives only differences, so each functional is made to match one measured line of each element, which no shift depends on: Ga 2p3/2 at 1116.4 eV from the Fermi level in gallium (as given by the X-Ray Data Booklet), with HSE06 made to match r²SCAN on GaMe3 gas instead; C 1s at 290.84 eV in CH4 gas (as given by Wang and Chong, 2025); O 1s at 539.9 eV in H2O gas (as given by Ozaki et al., 2016); Si 2p3/2 at 107.1 eV in SiH4 gas (our estimate from the 107.3 eV that Ozaki et al., 2016 give for Si 2p, which we take for the doublet's centre). ", "known_errors": "Our lab check was on bare and ended faces of Si, Ge, diamond and SiC, small organic molecules on Si and Ge, and bare III–V faces. r²SCAN missed 31 measured shifts between two lines of one element in one sample by 0.12 eV on average, or 25% of their mean size (HSE06 by 0.12 eV and PBEsol by 0.14 eV), and by 0.6 at most, and had the right sign in 24 of the 25 of 0.2 eV or more. It missed 6 distances between lines of unlike elements by 0.17 eV on average, or 0.06% (HSE06 by 0.16 eV and PBEsol by 0.24 eV), and by 0.3 at most. In a change of those from one species or surface to another it missed by 0.23 eV, or 25% of the changes' mean size. That met our own marks. It had no case like this one, with such a species on this sort of substrate, so these values' errors may be larger. The scale of Ga is set in a metallic crystal, and carries over to other materials less well. On such scales r²SCAN's binding energies of gases were off from measurements by -0.1 to +0.1 eV for Sn, -1.2 to -0.3 eV for Ti, -1.1 to -0.3 eV for Cr, +0.3 to +0.4 eV for Fe and +0.2 to +0.9 eV for Co (at most 0.3%), and no other element was tested. A distance between such a line and another element's has that error too, and shifts between like compounds should be surer. On the molecules by which we chose the PAW files, r²SCAN's shifts differed on average from those of all-electron PySCF, whose whole core relaxes, by 0.04 eV for Ga (2%; 4 molecules; 0.29 eV in the final-state part alone), 0.05 eV for C (1%; 10 molecules; 0.03 eV in the final-state part alone), 0.03 eV for O (2%; 8 molecules; 0.05 eV in the final-state part alone) and 0.18 eV for Si (7%; 6 molecules; 0.11 eV in the final-state part alone). In tests on a few insulators and semiconductors, a line moved by 0.03 eV on average and 0.16 at most with the holes twice as far apart, at the same coverage (21 holes, in PBEsol); by 0.03 eV on average and 0.10 at most with a thicker slab (9 holes, in PBEsol); by 0.01 eV on average and 0.08 at most with a finer k-mesh (15 holes, in PBEsol); by 0.03 eV on average and 0.13 at most with a cutoff of 600 eV and exact projectors (9 holes, in r²SCAN). No shift of a surface species from a free molecule was checked against measurements, and such a one also has the error of the face's vacuum level. The lines are for this coverage, and include the field of the species in the other cells. In three PBEsol tests outside metals, a quarter of the coverage moved a line by 0.14 to 0.37 eV, or 14 to 27% of the species' change to the vacuum level. A line also depends on its structure: bonds 0.02 Å shorter moved one molecule's Hf 4f by 0.22 eV.", "substrate": {"about": "Its own lines are of a hole on one atom near the clean slab's middle, which is only 6 Å under its outermost atoms, moved by their initial-state shifts to the mean of that element's atoms there.", "binding_energy_eV": {"Si 2p3/2": {"r²SCAN": 103.57, "HSE06": 103.68, "PBEsol": 103.71}}, "standard_deviation_of_those_atoms'_levels_in_r²SCAN_eV": {"Si": 0.15}, "electronic_permittivity_in_the_slab's_middle_in_r²SCAN": 11.2, "change_of_the_vacuum_level_from_the_clean_face's_in_r²SCAN_eV": 0.4}, "lines": [{"line": "Ga 2p3/2", "atom": "Ga1", "which_is": "Ga in GaMe3, bonded to 3 C, and to O of the surface", "atoms_like_it_with_itself": 1, "bond_lengths_ang": {"C": [1.97, 1.98, 1.99], "surface O": [2.15]}, "height_over_the_clean_face's_outermost_heavy_atom_ang": 1.7, "binding_energy_eV": {"r²SCAN": 1120.89, "HSE06": 1120.89, "PBEsol": 1120.75}, "shifts": [{"from": "free GaMe3's Ga bonded to 3 C", "eV": {"r²SCAN": -2.27, "HSE06": -2.27, "PBEsol": -2.32}, "initial-state_part_in_r²SCAN_eV": -0.86, "final-state_part_in_r²SCAN_eV": -1.41}], "in_r²SCAN": {"bader_charge_without_and_with_the_hole_e": [1.33, 1.61], "species'_gain_of_bader_electrons_with_the_hole": 0.13, "correction_for_the_hole's_images_already_included_eV": 3.13}}, {"line": "C 1s", "atom": "C2", "which_is": "C in GaMe3, bonded to 3 H and Ga", "atoms_like_it_with_itself": 3, "bond_lengths_ang": {"H": [1.09, 1.09, 1.1], "Ga": [1.98]}, "height_over_the_clean_face's_outermost_heavy_atom_ang": 1.1, "binding_energy_eV": {"r²SCAN": 287.61, "HSE06": 287.63, "PBEsol": 287.66}, "shifts": [{"from": "free GaMe3's C bonded to 3 H and Ga", "eV": {"r²SCAN": -1.97, "HSE06": -1.96, "PBEsol": -2.02}, "initial-state_part_in_r²SCAN_eV": -0.49, "final-state_part_in_r²SCAN_eV": -1.48}], "in_r²SCAN": {"bader_charge_without_and_with_the_hole_e": [-0.4, -1.23], "species'_gain_of_bader_electrons_with_the_hole": 0.08, "range_of_the_like_atoms'_initial-state_shifts_from_this_one_eV": [-0.1, 0.14], "correction_for_the_hole's_images_already_included_eV": 3.04}}, {"line": "O 1s", "atom": "O3", "which_is": "surface O bonded to H and Si, and to Ga of the species", "atoms_like_it_with_itself": 1, "bond_lengths_ang": {"H": [0.97], "Si": [1.7], "species Ga": [2.15]}, "hydrogen_bonds": ["donated to O, 2.12 Å from the H"], "height_over_the_clean_face's_outermost_heavy_atom_ang": 0.0, "binding_energy_eV": {"r²SCAN": 536.95, "HSE06": 536.91, "PBEsol": 536.88}, "in_r²SCAN": {"bader_charge_without_and_with_the_hole_e": [-1.5, -0.93], "correction_for_the_hole's_images_already_included_eV": 2.74}}], "agreement_of_the_functionals": {"shifts_whose_sign_they_agree_on": 2, "shifts_whose_sign_they_disagree_on": 0, "their_mean_span": "0.05 eV, or 2% of the shifts' mean size"}, "clean_face's_top_atoms'_binding_energies_in_r²SCAN_eV": ["O bonded to H and Si, 0.0 Å deep: 536.60"], "structure": {"about": "In Å, with z along the outward normal. The atoms with lines are numbered, and the rest of the species and the slab's nearest atoms follow.", "cell_ang": [[10.872, 0.0, 0.0], [0.0, 10.872, 0.0], [0.0, 0.0, 25.0]], "atoms": ["Ga1 0.00 0.00 0.00", "C2 -1.84 0.43 -0.61", "O3 1.09 0.69 -1.72", "C 0.89 1.22 1.26", "H 1.97 1.02 1.31", "H 0.49 1.10 2.27", "H 0.74 2.26 0.98", "H -2.07 1.47 -0.38", "H -2.60 -0.19 -0.13", "H -1.96 0.30 -1.69", "C 0.60 -1.89 -0.06", "H 0.67 -2.30 -1.07", "H 1.60 -1.97 0.37", "H -0.05 -2.57 0.51", "H 1.69 1.42 -1.50", "Si 1.37 0.02 -3.25", "H -1.61 -2.09 -1.05", "H -2.02 3.38 -1.81", "H 0.65 -4.87 -1.82", "H 3.41 -2.06 -1.81", "H -4.82 0.61 -1.80", "O -2.13 -2.59 -1.69", "Si -1.46 -2.80 -3.19", "O 3.25 2.84 -1.74", "Si 0.30 -4.47 -3.21", "Si 3.04 -1.73 -3.21", "Si 2.25 1.75 -4.56", "Si -0.51 -0.94 -4.34", "Si -3.34 1.91 -4.40"]}, "run_times": ["the ground state of a slab in VASP, in PBEsol and then r²SCAN, with its answer to a field (97 atoms): 518 s on 16 vCPUs (Intel Xeon).", "the ground state of a slab in VASP, in PBEsol and then r²SCAN and then HSE06 (97 atoms): 458 s on 16 vCPUs (Intel Xeon).", "a core hole of a slab in VASP, in PBEsol and then r²SCAN, 3 runs (97 atoms): 260 to 370 s each on 16 vCPUs (AMD EPYC).", "a core hole of a slab in VASP, in PBEsol and then r²SCAN and then HSE06, 3 runs (97 atoms): 319 to 446 s each on 16 vCPUs (AMD EPYC, Intel Xeon)."]}